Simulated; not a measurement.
{"formula": "Ir2Cu3", "space_group": "R-3m", "property": "magnetic ground state among collinear orders", "method": {"name": "r²SCAN", "program": "dft", "known_error": "On metals with no moment on V to Ni or in an f shell in our tests, it told rightly whether a magnet has a net moment or is an antiferromagnet in 4 of 7, gave moments to 7 of 18 that have no magnetic order, and made weak magnets' moments several times too large. Its competing phases and elements may have used any of our builds. Put on one zero, their energies agreed within 0.13 meV per atom in nine of ten, but about one magnetic run in fifty ended in another state."}, "notes": ["The moments are spins alone, and a site's is that within a sphere whose radius is about 0.4 of its atom's shortest bond.", "A label such as Cu1 counts that element's sites, in the structure's order.", "The values with spin–orbit coupling rest on a further run, with no atom moved and the spins started along c. All the others leave it out."], "caution": "Some of these results are doubtful; see the notes after them.", "structure": {"cell": {"a": 2.655, "c": 31.573}, "sites": [["Ir", "6c", 0, 0, 0.401], ["Cu", "3a", 0, 0, 0], ["Cu", "6c", 0, 0, 0.198]], "relaxed_in": "r²SCAN", "starting_structure": "a calculated one from the Alexandria database"}, "values": {"magnetic_order": "antiferromagnetic", "kind_of_order_is_decided_in_this_method": false, "net_moment_μB_per_formula_unit": 0.0, "site_moments_μB": {"Ir": [0.26, -0.26], "Cu1": [0.04, -0.04]}, "with_spin_orbit": {"sizes_of_spin_moments_μB": {"Ir": 0.21}}, "without_it_on_the_same_k_points": {"sizes_of_spin_moments_μB": {"Ir": 0.33}}, "list_of_orders": [{"order": "the ground state's order (spins opposed in none of the Ir–Ir pairs at 4.55 Å and all at 6.27 Å)", "energy_meV_per_magnetic_atom": -1.1}, {"order": "spins opposed in all of the Ir–Ir pairs at 4.55 Å and none at 6.27 Å", "energy_meV_per_magnetic_atom": -0.5}, {"order": "parallel spins (0.2 μB on Ir)", "energy_meV_per_magnetic_atom": 0}, {"order": "no moments", "energy_meV_per_magnetic_atom": 0.3}]}, "ground_state": {"method": "r²SCAN", "program": "dft", "energy_above_hull_meV_per_atom": 69}, "notes_on_the_results": {"notes": ["By their coarse meshes of k-points, the list's energies can be several meV off.", "The magnetic order is undecided, since the lowest states are too close to rank with confidence. One of them has a net moment of 0.5 μB per formula unit, and the values are for another. Spins are parallel out to 5.89 Å, and opposed in all of the Ir–Ir pairs at 6.25 Å and in all at 6.79 Å. The spins form (001) layers 4.3 to 6.3 Å apart, two up and two down. DFT often gives a metal weak moments that the real one lacks, so this one's may not be real.", "This is the lowest state found from nine collinear starts. The list's distances and energies, per Ir, are from rougher runs with fewer k-points, on the structure relaxed from parallel spins. With the two compared states relaxed and with the full k-points, this state lies 0.7 meV per Ir below parallel spins."]}}